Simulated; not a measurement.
{"molecule": "GaMe(OAc)", "what": "The cross section and rate for the ionisation of (acetato)(methyl)gallium by electrons, with its polarisability, in the gas", "formula": "C3H6GaO2", "ligands": {"Me": "methyl", "OAc": "acetato"}, "about": "Each species is calculated as one molecule in vacuum, in its lowest form found. Molecules are chosen to fill series, and some have never been made.", "series": ["The ions of MMe(OAc), in the gas", "The ions of GaMeX, in the gas", "The ions of GaMeₙ(OAc), in the gas", "The ions of GaMe₂₋ₙ(OAc)ₙ, in the gas"], "method": {"structure": "The lowest form found of the neutral, a doublet, from starts that the learned potential OrbMol-v2 proposed. It was relaxed in ωB97X-D3(BJ), in PySCF.", "cross_section": "The binary-encounter-Bethe (BEB) model of Kim and Rudd (Phys. Rev. A 50, 3954), a formula with no fitted constant, on the binding and kinetic energies of Hartree–Fock orbitals from PySCF 2.15.1. Those are in def2-TZVP. The level with the largest share (99%) of the orbital that ωB97X-D3(BJ)'s ion lacks is moved to ωB97M-V's vertical ionisation energy, as is any that lies above that, and the others keep Hartree–Fock's energies, which are often too deep. The rates depend strongly on those levels, so they're rougher than the peak. It's the total over all the ions that a collision gives, but leaves out excitation followed by autoionisation. Orbitals of like energies are listed together. Atoms beyond Ne have that basis uncontracted, and SBKJC core potentials, after Huo and Kim (Chem. Phys. Lett. 319, 576). Ionisation from those cores is left out.", "on_G₀W₀'s_levels": "The same sum, on ωB97X-D3(BJ)'s orbitals in that basis, with their binding energies from PySCF's G₀W₀ (density-fitted, by analytic continuation), and with no level moved. Each estimates a band of the photoelectron spectrum, without spin–orbit coupling, though beyond about 20 eV a real band often breaks up into satellites. Levels that DFT puts deeper than 40 eV only keep DFT's energies, and are marked so. A level's make-up is Löwdin's, in the free atoms' orbitals. Each spin has levels of its own, which only roughly stand for the ion's multiplets.", "dipole_and_polarisability": "ωB97M-V without its VV10 term, in PySCF, with all electrons in x2c-TZVPPall and diffuse functions. The polarisability is the electronic part alone, from the dipole in small static fields."}, "checks_against_measurements": ["On 13 measured peak cross sections of main-group molecules (etchants, CO2 and halides of Si, Ga, Ge and Sn), BEB on Hartree–Fock's levels is off by a mean of 1.54 Å² (20.6%), and it misses the limits that were set beforehand (20% in values, 50% in their differences, and 85% of those with the right sign). Its mean signed error is -9.8%, and its largest is 3.71 Å². Its differences between related molecules are 38% off, and 10 of the 11 that are clearly not zero have the right sign. On those 13, BEB on G₀W₀'s levels is off by 22.7%, and misses the limits too. On 7 more (alcohols, oxides of nitrogen and C2H2), which are too few to judge, the two are off by 12.5% and 20.6%, or 16.1% and 19.5% with a rough value for SiMe4.", "The rates, and the cross sections away from the peak, aren't checked.", "On 240 measured photoelectron bands up to 20 eV, of 50 small closed-shell molecules with no metal (matched in order), G₀W₀ is off by a mean of 0.24 eV (1.6%) and at most 1.0 eV, which passes the limit of 3% that was set beforehand. On 58 measured first bands of closed shells, many with heavy atoms, G₀W₀ is off by a mean of 0.15 eV (1.3%) and at most 0.5 eV, which passes the limit of 3% that was set beforehand. Radicals' aren't checked.", "On 16 measured polarisabilities (of hydrides, halides, three metallocenes and OsO4), ωB97M-V is off by a mean of 0.31 Å³ (3.6%), which passes the limit of 6% that was set beforehand, as do its trends. It had no case like this one, so this counts as unchecked."], "vertical_ionisation_energy_eV": {"ωB97M-V": 7.59, "PBE0-D3(BJ)": 7.59, "r²SCAN-D4": 7.65, "B2GP-PLYP-D3(BJ)": 7.56, "CCSD(T)": 7.6}, "Hartree–Fock_orbitals_[binding_eV,kinetic_eV,electrons]": [[8.2, 26.9, 1, "moved to the ionisation energy"], [11.1, 38.4, 1], [12.1, 43.9, 1], [12.8, 63.7, 3], [13.1, 68.0, 1], [14.4, 42.9, 1], [14.9, 26.7, 2], [14.9, 29.3, 2], [15.2, 36.2, 2], [15.3, 33.4, 1], [15.7, 34.2, 2], [17.7, 38.2, 2], [18.5, 57.2, 2], [18.8, 51.0, 2], [21.0, 58.1, 2], [25.0, 37.0, 2], [27.9, 39.9, 2], [31.8, 349.4, 10], [36.2, 81.6, 2], [39.7, 67.6, 2], [123.0, 166.7, 6], [179.0, 88.6, 2], [307.0, 436.0, 6], [559.5, 794.4, 4]], "BEB_cross_section_Å²": {"8 eV": 0.0571, "10 eV": 0.348, "12 eV": 0.645, "15 eV": 1.4, "20 eV": 3.79, "30 eV": 7.68, "50 eV": 11.3, "70 eV": 12.3, "100 eV": 12.4, "200 eV": 10.3, "500 eV": 6.43, "1000 eV": 4.03}, "its_peak": {"eV": 84, "Å²": 12.5}, "BEB_rate_coefficient_for_Maxwellian_electrons_m³_per_s": {"kT = 2 eV": {"value": 4.1e-16, "with_the_methods'_highest_and_lowest_ionisation_energies": [4e-16, 4.2e-16]}, "kT = 3 eV": {"value": 2.5e-15, "with_the_methods'_highest_and_lowest_ionisation_energies": [2.5e-15, 2.6e-15]}, "kT = 5 eV": {"value": 1.5e-14, "with_the_methods'_highest_and_lowest_ionisation_energies": [1.5e-14, 1.5e-14]}, "kT = 10 eV": {"value": 7.8e-14, "with_the_methods'_highest_and_lowest_ionisation_energies": [7.8e-14, 7.8e-14]}}, "on_G₀W₀'s_levels": {"G₀W₀_levels_[binding_eV,kinetic_eV,electrons,make-up]": [[7.7, 30.4, 1, "41% Ga 4p, 29% Ga 4s"], [10.6, 46.3, 1, "48% C 2p, 29% O 2p"], [11.1, 49.8, 1, "46% C 2p, 34% O 2p"], [11.3, 68.6, 3, "96% O 2p"], [11.5, 64.7, 1, "99% O 2p"], [13.4, 39.0, 1, "40% C 2p, 24% Ga 4s"], [14.0, 33.8, 3, "48% C 2p, 25% H 1s"], [14.1, 28.6, 2, "57% C 2p, 36% H 1s"], [14.2, 33.2, 2, "50% C 2p, 26% H 1s"], [14.7, 36.4, 2, "48% C 2p, 30% H 1s"], [16.2, 37.6, 2, "51% C 2p, 34% O 2p"], [16.5, 57.0, 4, "54% O 2p, 23% C 2p"], [18.7, 55.2, 2, "34% O 2p"], [22.1, 48.1, 2, "48% C 2s, 38% H 1s"], [24.5, 64.3, 2, "44% C 2s, 22% H 1s"], [26.0, 344.0, 10, "97% Ga 3d"], [30.4, 80.3, 2, "67% O 2s, 27% C 2p"], [33.6, 67.4, 2, "52% O 2s, 24% C 2s"], [105.0, 165.6, 6, "100% Ga 3p", "DFT's"], [155.8, 87.9, 2, "99% Ga 3s", "DFT's"], [280.8, 435.5, 6, "99% C 1s", "DFT's"], [523.1, 793.8, 4, "100% O 1s", "DFT's"]], "BEB_cross_section_Å²": {"8 eV": 0.0351, "10 eV": 0.295, "12 eV": 0.704, "15 eV": 1.84, "20 eV": 4.74, "30 eV": 9.1, "50 eV": 13.0, "70 eV": 14.1, "100 eV": 14.0, "200 eV": 11.7, "500 eV": 7.26, "1000 eV": 4.55}, "its_peak": {"eV": 82, "Å²": 14.2}, "BEB_rate_coefficient_for_Maxwellian_electrons_m³_per_s": {"kT = 2 eV": 4.4e-16, "kT = 3 eV": 3e-15, "kT = 5 eV": 1.8e-14, "kT = 10 eV": 9.3e-14}, "agreement": "Its first level, at 7.71 eV, is 2% above ωB97M-V's vertical ionisation energy. Its peak is 14% above that on Hartree–Fock's levels, and its rate at kT = 3 eV is 16% above theirs."}, "in_ωB97M-V": {"dipole_moment_D": 0.97, "mean_polarisability_Å³": 11.5}, "atoms_in_ωB97X-D3(BJ)_Å": "Ga 0.000 0.000 0.000; C 1.481 1.031 0.835; H 1.777 1.825 0.146; H 2.334 0.380 1.029; H 1.152 1.472 1.778; O -1.163 1.266 -1.121; C -0.603 0.814 -2.167; C -1.005 1.296 -3.527; O 0.289 -0.080 -2.030; H -1.402 2.308 -3.468; H -1.791 0.635 -3.902; H -0.158 1.244 -4.210", "run_times": ["ωB97X-D3(BJ) relaxations of a neutral species, with its vibrations, and its single points in four functionals and with spin–orbit coupling, and its ions at that structure, its Hartree–Fock orbitals and its dipole in small fields, in PySCF (12 atoms): 1,419 s on 8 vCPUs (AMD EPYC).", "ωB97X-D3(BJ) single points of a neutral and its cation, with the neutral's Hartree–Fock orbitals and G0W0 levels, in PySCF (12 atoms): 210 s on 4 vCPUs (AMD EPYC)."]}